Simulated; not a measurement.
{"formula": "Sc2Ru4Ga3", "space_group": "C2/m", "property": "electric field gradients and quadrupole couplings", "method": {"name": "r²SCAN", "program": "dft", "known_error": "In our tests on 74 crystals, 83 quadrupole couplings of various elements lay typically 10% from the measured ones, and within 25% four times in five, though small ones can be far off."}, "notes": ["The gradients are for atoms at rest. Vzz is the tensor's principal value of largest size. A coupling is the size of eQVzz/h, for the isotope's tabulated quadrupole moment Q (Stone, IAEA, INDC(NDS)-0833, 2021). A site's number counts its element's sites in the structure's order."], "caution": "Some of these results are doubtful; see the notes after them.", "values": {"sites": {"Sc": {"Vzz_1e21_V_per_m2": 2.39, "asymmetry": 0.72, "isotope": "45Sc", "quadrupole_coupling_size_MHz": 12.7, "highest_NQR_line_MHz": 2.57}, "Ru1": {"Vzz_1e21_V_per_m2": -3.43, "asymmetry": 0.95, "isotope": "101Ru", "quadrupole_coupling_size_MHz": 38.1, "highest_NQR_line_MHz": 10.2}, "Ru2": {"Vzz_1e21_V_per_m2": 3.28, "asymmetry": 0.4, "isotope": "101Ru", "quadrupole_coupling_size_MHz": 36.5, "highest_NQR_line_MHz": 10.6}, "Ga1": {"Vzz_1e21_V_per_m2": -2.07, "asymmetry": 0.18, "Vzz_axis": "along b", "isotope": "69Ga", "quadrupole_coupling_size_MHz": 8.55, "highest_NQR_line_MHz": 4.3}, "Ga2": {"Vzz_1e21_V_per_m2": -3.76, "asymmetry": 0.26, "Vzz_axis": "towards a neighbouring Ga", "isotope": "69Ga", "quadrupole_coupling_size_MHz": 15.6, "highest_NQR_line_MHz": 7.87}}}, "structure": {"cell": {"a": 7.904, "b": 4.331, "c": 8.019, "beta": 97.45}, "sites": [["Sc", "4i", 0.3093, 0, 0.7764], ["Ru", "4i", 0.0405, 0, 0.3571], ["Ru", "4i", 0.3494, 0, 0.1066], ["Ga", "2a", 0, 0, 0], ["Ga", "4i", 0.3584, 0, 0.4163]], "relaxed_in": "r²SCAN", "starting_structure": "a calculated one from the Alexandria database"}, "ground_state": {"method": "r²SCAN", "program": "dft", "energy_above_hull_meV_per_atom": 43, "magnetic_order": "none"}, "notes_on_the_results": {"notes": ["By Löwdin's projections, Ga1's p orbital along the axis of Vzz holds 0.80 electrons, and the two across it 0.80 each on average; Ga2's p orbital along the axis of Vzz holds 0.81 electrons, and the two across it 0.77 each on average. These counts move charge from anions to cations, so they compare only between sites with like neighbours, and to about 0.03 electron. In our tests an imbalance of under 0.2 electron followed the gradient poorly.", "At Sc, Ru1 and Ru2, a coarser mesh of k-points may change the gradient by up to a quarter, or by 0.04 × 10²¹ V/m² where it is small.", "Where the asymmetry is near 1, Vzz's sign and axis say little."]}, "run_times": {"this_property": ["r²SCAN single point with electric field gradients, 2 runs (9 atoms): 20 s (1,440 k-points) and 38 s (3,072 k-points) on 16 vCPUs (AMD EPYC).", "r²SCAN single point (9 atoms, 675 k-points): 17 s on 16 vCPUs (AMD EPYC).", "Together these used 20 vCPU-minutes."]}}